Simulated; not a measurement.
{"formula": "Hf3Pt5", "space_group": "P4/mmm", "property": "Bader charges", "method": {"name": "r²SCAN, with Bader's analysis of the density", "program": "our DFT code", "known_error": "In our tests on over 100 crystals, our DFT code's and VASP's mean charges of an element differed by 0.01 e in the median, and by about 0.3 e at most, in perchlorates, where our DFT code's match a calculation with all the electrons."}, "notes": ["Sites are numbered by element in the order of the structure's list, and are given only where an element's atoms differ by 0.05 e or more.", "A Bader charge is not an oxidation state: in a salt it's usually smaller, and in an alloy it also counts how the atoms share the space.", "Our own script averages the atoms' charges, and gives any maximum of the density on a bond between two like atoms of a non-metal or metalloid to those atoms.", "Electrons between the atoms, as in an electride, count as an atom's unless the density has a maximum there.", "The values leave out spin–orbit coupling."], "structure": {"cell": {"a": 3.465, "c": 11.618}, "sites": [["Hf", "1a", 0, 0, 0], ["Hf", "2h", 0.5, 0.5, 0.3598], ["Pt", "1b", 0, 0, 0.5], ["Pt", "2g", 0, 0, 0.2563], ["Pt", "2h", 0.5, 0.5, 0.1199]], "relaxed_in": "r²SCAN", "starting_structure": "a calculated one from the Alexandria database"}, "values": {"mean_charges_e": {"Hf": 1.91, "Pt": -1.15}, "charges_of_unlike_sites_e": {"Pt1": -1.48, "Pt2": -1.09, "Pt3": -1.04}, "mean_basin_volumes_Å3": {"Hf": 12.1, "Pt": 20.6}}, "ground_state": {"method": "r²SCAN", "program": "our DFT code", "energy_above_hull_meV_per_atom": 19, "magnetic_order": "none"}, "run_times": {"this_property": ["Our DFT code, r²SCAN single point with Bader charges (8 atoms, 588 k-points): 26 s on 4 vCPUs (AMD EPYC)."]}}